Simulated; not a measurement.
{"formula": "V2CoSi", "space_group": "Ama2", "property": "relaxed structure and formation energy", "method": {"name": "r²SCAN", "program": "dft", "known_error": "On magnetic metals in our tests, it missed measured formation enthalpies by 0.08 eV per atom and volumes by 2% on average. Its competing phases and elements may have used any of our builds. Put on one zero, their energies agreed within 0.13 meV per atom in nine of ten, but about one magnetic run in fifty ended in another state."}, "notes": ["A learned potential took the relaxation's first steps, and DFT finished it. No distortion of lower symmetry was looked for, except any that an order of spins or orbitals brings, so the crystal may be unstable against one.", "The hull is built from a list of measured and predicted phases of these elements, in the same method. Most of those were relaxed by a learned potential and then loosely by DFT, which in a few left the potential's cell as it was.", "In our tests the cohesive energies of 22 transition metals missed by 0.4 eV per atom on average, and a compound carries its elements' errors in proportion.", "The states at the Fermi level are averaged over about 0.1 eV.", "A label such as V1 counts that element's sites, in the structure's order.", "The formation energy is relative to bcc V, ferromagnetic fcc Co (lower in r²SCAN than its usual form) and diamond Si.", "Our list of phases has no other structure of this formula, so none was compared.", "r²SCAN puts the magnetic metals Cr, Fe and Co too low in energy beside many of their compounds, so one that has been made can seem unstable, most of all where that element is among its competing phases. In our tests, the formation energies of CoSb, Co₂P, Zr₂Co, HfCo₂, FeGe, FeSi and Cr₃Si lay about 0.1 to 0.2 eV per atom above measured ones, but those of Pt's alloys with Cr or Fe (CrPt₃, FePt, FePt₃ and Fe₃Pt) lay about as far below.", "r²SCAN can give a metal moments that are too large, or that the real one lacks, and can choose the wrong order."], "structure": {"cell": {"a": 4.478, "b": 6.508, "c": 6.551}, "sites": [["V", "4a", 0, 0, 0], ["V", "4b", 0.25, 0.1139, 0.3712], ["Co", "4b", 0.25, 0.3689, 0.1208], ["Si", "4b", 0.25, 0.2403, 0.7421]], "relaxed_in": "r²SCAN", "before_relaxation": {"source": "a guess, made by putting other elements into another crystal's structure, and relaxing or resizing it with learned potentials", "space_group": "Ama2", "cell": {"a": 4.521, "b": 6.479, "c": 6.494}, "sites": [["V", "4a", 0, 0, 0], ["V", "4b", 0.25, 0.1158, 0.3694], ["Co", "4b", 0.25, 0.3703, 0.1192], ["Si", "4b", 0.25, 0.241, 0.7423]]}}, "values": {"formation_energy_eV_per_atom": -0.402, "energy_above_hull_meV_per_atom": 85, "cohesive_energy_eV_per_atom": 5.09, "band_gap_eV": 0.0, "states_at_fermi_level_per_eV_per_atom": 0.72, "unenhanced_sommerfeld_coefficient_mJ_per_K2_per_mol_of_atoms": 1.7, "density_g_per_cm3": 6.57, "volume_Å3_per_atom": 11.93, "magnetic_order": "ferromagnetic", "kind_of_order_is_decided_in_this_method": true, "net_moment_μB_per_formula_unit": 0.9, "dimensions_of_bonding": 3, "is_polar": true, "nearest_neighbours_Å": {"V–V": 2.24, "V–Co": 2.28, "Co–Si": 2.48}, "neighbours": {"V1": "6 V (2 at 2.24, 2 at 2.78 and 2 at 2.88 Å, the nearest two 180° apart), 4 Si (2 at 2.56 and 2 at 2.57 Å) and 4 Co (2 at 2.76 and 2 at 2.86 Å)", "V2": "4 Co (1 at 2.28, 1 at 2.33 and 2 at 2.77 Å), 4 Si (1 at 2.56 and 3 at 2.57 Å) and 6 V (2 at 2.69, 2 at 2.78 and 2 at 2.88 Å)", "Co": "8 V (2 at 2.28 to 2.33 and 6 at 2.76 to 2.86 Å), 4 Si (2 at 2.48, 1 at 2.54 and 1 at 2.62 Å) and 2 Co at 2.81 Å", "Si": "4 Co (2 at 2.48, 1 at 2.54 and 1 at 2.62 Å) and 8 V (3 at 2.56 and 5 at 2.57 Å) [icosahedron]"}, "shortest_distances_of_other_pairs_Å": {"Si–Si": 3.85}, "lowest_mixture_of_other_formulas": [{"formula": "V3Si", "space_group": "Pm-3n", "share_of_atoms": 0.5, "formation_energy_eV_per_atom": -0.509, "structure_is_from": "the Materials Project"}, {"formula": "Co2VSi", "space_group": "Fm-3m", "share_of_atoms": 0.5, "formation_energy_eV_per_atom": -0.465, "structure_is_from": "the Materials Project"}], "energy_above_that_mixture_meV_per_atom": 85}, "notes_on_the_results": {"notes": ["The relaxed crystal is itself among the listed phases, one built by analogy with a form of V₂FeSi."]}, "run_times": {"relaxation_and_ground_state": ["The learned potential PET-OMat, first guess at the structure, which DFT may not use (8 atoms): 11 s on 4 vCPUs (AMD EPYC).", "r²SCAN single point, 6 runs (8 atoms): from 12 s (96 k-points, spin-polarised) to 38 s (432 k-points, spin-polarised, light settings) on 4 vCPUs, summing to 2.3 min.", "r²SCAN single point, 12 runs (spin-polarised): from 13 s (16 atoms, 216 k-points, light settings) to 63 s (16 atoms, 448 k-points) on 16 vCPUs, summing to 4.6 min.", "r²SCAN relaxation, 4 runs (spin-polarised): from 17 s (8 atoms, 384 k-points, 5 steps) to 55 s (16 atoms, 192 k-points, 5 steps) on 16 vCPUs (AMD EPYC), summing to 2.4 min.", "r²SCAN single point with band energies (8 atoms, 896 k-points, bands at 336 k-points, spin-polarised): 26 s on 16 vCPUs (AMD EPYC).", "Together these used 2.1 vCPU-hours."]}}